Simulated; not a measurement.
{"reaction": "AlH2(NCO) → AlH + HNCO", "what": "Reductive elimination of H–NCO from dihydrido(isocyanato)aluminium, in the gas", "ligands": {"NCO": "isocyanato"}, "about": "Each species is calculated as one uncharged molecule in vacuum, in its lowest form found, whatever its form in a real solid, liquid or vapour. Molecules are chosen to fill series, and some have never been made.", "series": ["Reductive elimination of H–NCO from MH2(NCO), in the gas", "Reductive elimination of H–X from AlH2X, in the gas"], "method": {"program": "The DFT code, in Gaussian basis sets, with all electrons and scalar relativity (X2C).", "structures": "Shapes, conformers and spins were searched with the learned potential OrbMol-v2. The lowest few of each spin were then relaxed in PBE0-D3(BJ), which also gave the harmonic vibrations. That used x2c-TZVPPall on C and H, and the energies' basis on other atoms.", "energies": "Single points on those structures, each with a search for lower electronic states, in x2c-TZVPPall (quadruple zeta from K on) with added diffuse functions, and with no counterpoise correction. Open shells are unrestricted, and so is a singlet where that lowers it. Each species has the spin that is lowest in ωB97M-V, which is the main method. ωB97M(2) is a double hybrid.", "CCSD(T)": "On restricted Hartree–Fock orbitals, in x2c-TZVPPall, plus MP2's change on going to x2c-QZVPPall with added diffuse functions. Hf to Hg instead have cc-pwCVTZ-PP and cc-pwCVQZ-PP, with core potentials. The valence is correlated, with any shells just under it, and the rest is frozen. It isn't extrapolated to a complete basis.", "thermal_terms": "An ideal gas at 1 bar, of rigid rotors with PBE0-D3(BJ)'s unscaled harmonic vibrations. The entropy of modes under about 100 cm⁻¹ is damped by Grimme's formula. Only one conformer counts, so entropies and free energies of floppy molecules are rough. All the methods share these terms, and the spin–orbit shift.", "charges_and_bond_orders": "Intrinsic charges and spin populations come from the DFT code's own form of intrinsic atomic orbitals, and bond orders are Wiberg–Mayer indices in similar orbitals.", "spin_orbit_coupling": "Only degenerate radicals' first-order lowering is counted, from their PBE0 orbitals, or for a free atom from the DFT code's built-in PBE atom."}, "check_against_measurements": "This reaction counts as unchecked, as the check had too few cases like it. On 16 measured enthalpies of reductive elimination (of H2, CH4, SiH4 or a halogen, mostly from groups 13 and 14), ωB97M-V is off by a mean of 11 kJ/mol (3.7%), and passes the marks that were set beforehand.", "check_of_the_search": "Of 139 random reactions that were searched again, with 2.5 times the effort and other random starts, 0 of 263 species and 2 of 32 saddles came out over 4 kJ/mol lower. The largest fall in a barrier was 41 kJ/mol (13%). The reaction enthalpies moved by a mean of 0.1 kJ/mol (0.04%). That leaves out 1 whose repeat hadn't ended.", "products_less_reactants": {"enthalpy_at_298_K_kJ_per_mol": {"ωB97M-V": 255.0, "PBE0-D3(BJ)": 259.4, "r²SCAN-D4": 279.4, "ωB97M(2)": 257.8, "CCSD(T)": 257.4}, "agreement": "The 5 values agree on its sign. They span 24 kJ/mol, or 10% of ωB97M-V's.", "its_parts_kJ_per_mol": {"ωB97M-V electronic energy": 255.8, "spin–orbit shift": 0.0, "PBE0-D3(BJ) zero-point energy": -4.0, "heating to 298 K": 3.2}, "PBE0-D3(BJ)_entropy_at_298_K_J_per_mol_K": 133, "ωB97M-V_Gibbs_energy_at_1_bar_kJ_per_mol": {"298 K": 215, "500 K": 187, "700 K": 159}, "D3(BJ)_dispersion's_part_of_PBE0's_value_kJ_per_mol": 3.5}, "barrier": {"path": "One step, in the reactant's spin, in which a hydrogen moves from the centre to the ligand, which leaves. No other mechanism was searched, and one may be faster.", "no_result": "The learned potential OrbMol-v2 found a saddle point, but neither PBE0-D3(BJ) nor ωB97M-V gave one from it that joins these reactants and products. That doesn't show that there is none."}, "species": [{"species": "AlH2(NCO)", "name": "dihydrido(isocyanato)aluminium", "formula": "CH2AlNO", "spin": "singlet", "starts_relaxed": {"by the learned potential": 24, "by DFT, until clearly higher": 3}, "in_PBE0-D3(BJ)": {"bonds_to_the_centre": [{"ligand": "H", "count": 2, "distances_Å": {"Al–H": 1.574}, "bond_order": 0.91, "relaxed_force_constant_N_per_m": 220, "ligand's_intrinsic_charge_e": -0.23}, {"ligand": "NCO", "count": 1, "distances_Å": {"Al–N": 1.769}, "bond_order": 0.77, "relaxed_force_constant_N_per_m": 369, "ligand's_intrinsic_charge_e": -0.5}], "angles_degrees": {"H–Al–H": [125], "H–Al–N": [117]}, "centre's_charge_e": {"intrinsic": 0.96, "Bader": 2.31}, "dipole_moment_D": 2.14, "highest_filled_level_eV": -8.36, "orbital_gap_eV": 6.6, "zero_point_energy_kJ_per_mol": 70.4, "entropy_at_298_K_J_per_mol_K": 294, "strongest_harmonic_infrared_bands_[cm⁻¹,km/mol]": [[613, 237], [778, 321], [1959, 119], [1970, 218], [2393, 1564]], "atoms_Å": "Al 0.000 0.000 0.000; H -0.670 0.785 -1.188; H 1.508 -0.447 0.051; O -2.383 -0.962 3.233; C -1.710 -0.690 2.320; N -1.021 -0.412 1.385"}}, {"species": "AlH", "name": "aluminium monohydride", "formula": "HAl", "spin": "singlet", "spins_tried": ["singlet", "triplet"], "starts_relaxed": {"by the learned potential": 14, "by DFT, until clearly higher": 2}, "in_PBE0-D3(BJ)": {"bonds_to_the_centre": [{"ligand": "H", "count": 1, "distances_Å": {"Al–H": 1.665}, "bond_order": 0.94, "relaxed_force_constant_N_per_m": 153, "ligand's_intrinsic_charge_e": -0.26}], "centre's_charge_e": {"intrinsic": 0.26, "Bader": 0.78}, "dipole_moment_D": 0.12, "highest_filled_level_eV": -5.83, "orbital_gap_eV": 4.01, "zero_point_energy_kJ_per_mol": 9.8, "entropy_at_298_K_J_per_mol_K": 188, "strongest_harmonic_infrared_bands_[cm⁻¹,km/mol]": [[1635, 704]], "atoms_Å": "Al 0.000 0.000 0.000; H -1.273 0.524 0.938"}}, {"species": "HNCO", "name": "isocyanic acid", "formula": "CHNO", "smiles": "N=C=O", "spin": "singlet"}], "run_times": ["search over shapes, conformers and spins, with the learned potential OrbMol-v2, 3 runs (2 to 6 atoms): 13 to 37 s each on 4 vCPUs (AMD EPYC, Intel Xeon).", "PBE0-D3(BJ) relaxations and vibrations, in the DFT code, 3 runs (2 to 6 atoms): 14 to 96 s each on 4 vCPUs (AMD EPYC).", "single points in four functionals, with PBE0's charges and bond orders, in the DFT code, 3 runs (2 to 6 atoms): 16 to 41 s each on 4 vCPUs (AMD EPYC).", "CCSD(T) in a triple-zeta basis, and MP2 in a quadruple-zeta one, in the DFT code (6 atoms): 14 s on 8 vCPUs (AMD EPYC).", "CCSD(T) in a triple-zeta basis, and MP2 in a quadruple-zeta one, in the DFT code, 2 runs (2 to 4 atoms): 6 to 8 s each on 4 vCPUs (AMD EPYC).", "search for the saddle point, with the learned potential OrbMol-v2 (6 atoms): 84 s on 4 vCPUs (AMD EPYC).", "PBE0-D3(BJ) saddle search and vibrations, in the DFT code (6 atoms): 119 s on 4 vCPUs (AMD EPYC).", "ωB97M-V saddle search, relaxations and vibrations, in the DFT code (6 atoms): 292 s on 4 vCPUs (AMD EPYC)."]}